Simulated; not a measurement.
{"formula": "HfVPd6", "space_group": "P6_3/mmc", "property": "magnetic ground state among collinear orders", "method": {"name": "r²SCAN", "program": "dft", "known_error": "On metals of V to Ni other than oxides and halides in our tests, it told rightly whether a magnet has a net moment or is an antiferromagnet in 82 of 96, made strong magnets' net moments 14% too large on average, and gave moments to 13 of 22 that have no magnetic order. Its competing phases and elements may have used any of our builds. Put on one zero, their energies agreed within 0.13 meV per atom in nine of ten, but about one magnetic run in fifty ended in another state."}, "notes": ["The moments are spins alone, and a site's is that within a sphere whose radius is about 0.4 of its atom's shortest bond.", "The values with spin–orbit coupling rest on a further run, with no atom moved and the spins started along c. All the others leave it out.", "Plain r²SCAN's moments in the antiferromagnetic metals that we tested were about right where the measured ones are large, but 1 to 2 μB too high where those are about 2 μB or less. Plain r²SCAN also gives moments, small or large, to many metals that have no magnetic order."], "caution": "Some of these results are doubtful; see the notes after them.", "structure": {"cell": {"a": 5.557, "c": 9.087}, "sites": [["Hf", "2c", "1/3", "2/3", 0.25], ["V", "2a", 0, 0, 0], ["Pd", "6g", 0.5, 0, 0], ["Pd", "6h", 0.8347, 0.6694, 0.25]], "relaxed_in": "r²SCAN", "starting_structure": "a calculated one, made by putting other elements into a structure from the Materials Project or the Crystallography Open Database and relaxing it with the learned potential PET-OMat"}, "values": {"magnetic_order": "antiferromagnetic", "kind_of_order_is_decided_in_this_method": true, "net_moment_μB_per_formula_unit": 0.0, "site_moments_μB": {"V": [1.79, -1.79]}, "with_spin_orbit": {"sizes_of_spin_moments_μB": {"V": 1.78}}, "without_it_on_the_same_k_points": {"sizes_of_spin_moments_μB": {"V": 1.79}}, "list_of_orders": [{"order": "the ground state's order (spins opposed in all of the V–V pairs at 4.54 Å and none at 5.56 Å)", "energy_meV_per_magnetic_atom": -17.9}, {"order": "spins opposed in half of the V–V pairs at 4.54 Å and none at 5.56 Å", "energy_meV_per_magnetic_atom": -7.0}, {"order": "parallel spins", "energy_meV_per_magnetic_atom": 0}, {"order": "spins opposed in all of the V–V pairs at 4.54 Å and 2/3 at 5.56 Å", "energy_meV_per_magnetic_atom": 27}]}, "ground_state": {"method": "r²SCAN", "program": "dft", "energy_above_hull_meV_per_atom": 1}, "notes_on_the_results": {"notes": ["By their coarse meshes of k-points, the list's energies can be several meV off.", "Spins are opposed in all of the V–V pairs at 4.54 Å and in none at 5.56 Å. The spins form alternating (001) layers, 4.5 Å apart.", "This is the lowest state found from seven collinear starts. The list's distances and energies, per V, are from rougher runs with fewer k-points, on the structure relaxed from parallel spins. With the full k-points, and relaxed only where that promised a gain, this state lies 27 meV per V below parallel spins. Relaxing this order promised next to no gain, so its structure is the one to which the parallel start relaxed. The list leaves out further states, from +40 up."]}}